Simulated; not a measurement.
{"material": "ZrO2 with Ba on 3.12% of the cation sites and compensating vacancies on 1.56% of the O sites, as a (001) film at +2% biaxial strain", "series": ["Fluorite oxides with 1 Ba on cation sites and 1 anion vacancy, in a cell of 32 formula units, as a (001) film at +2% strain: the host changes", "ZrO2 with 1 X on cation sites and 1 anion vacancy, in a cell of 32 formula units, as a (001) film at +2% strain: the element X changes", "ZrO2 with 1 Ba on cation sites and 1 anion vacancy, in a cell of 32 formula units, as a (001) film: the strain changes", "ZrO2 with n Ba on cation sites and n anion vacancies, in a cell of 32 formula units, as a (001) film at +2% strain: the number n changes"], "method": "Plane-wave PAW DFT in our DFT code, with static nuclei, in a neutral periodic cell of 32 formula units, Zr31BaO63. Structures were searched with the learned potential PET-MAD, which also proposed the steps, and relaxed on r²SCAN+rVV10's forces at the k-point (¼, ¼, ¼). Values in r²SCAN, PBEsol and LDA are each relaxed again in that functional, on its own lattice, and HSE06's are single points on the r²SCAN+rVV10 structures. Energies, gaps and charges are taken on four k-points that include Γ, after a search for lower electronic states, which also tries spin in the main method, and in the others if the gap is narrow. A gap is between the last filled and the first empty level there, a defect's included. The smooth cutoff is centred at 570 eV, or 510 eV in HSE06. The film is a bulk cell with no surfaces, whose plane is held at this strain from the same composition's stress-free polar phase (positive is tensile). It can stretch and shear out of that plane. The polar phase's long axis is a, its polar and spacer layers alternate along b, and its polar axis is c. Space groups are those of the pure oxides. Each phase was tested for a plateau by relaxing its atoms further, towards 0.001 eV/Å, and then its cell if they moved, and any fall of over 0.5 meV per formula unit was kept. The cations are in one fixed quasi-random arrangement. Coordinations are Hoppe's effective ones, with their weighted bond lengths. PET-MAD tried each compensating vacancy or guest anion on each site in turn, separately in each stress-free phase. The search for the tetragonal phase leans against forms in which Hf and Zr lose their eighth bond, and of two searches for a sevenfold phase, one that keeps it whole is preferred to one that half collapses. Each rival phase is clamped to the same plane, in the lowest of the orientations that fit it best. The polar phase has the film's named orientation, and is listed again in its own lowest one, which is the fair match for its rivals. Lattices are in the first one's axes. The orientations that are tried follow the pure phase's shape and symmetry, so with dopants or vacancies an untried one can lie lower. The other methods keep the main one's orientations, which needn't be their lowest, as the functionals differ in how far they favour a denser one. A phase that wasn't found may last in an orientation that fits less well. Two cells' levels are lined up by the mean electrostatic potential at their O atoms. There is no vibrational, surface or interface energy.", "known_errors": ["The checks against measurements give mean differences, for r²SCAN+rVV10 unless another method is named. Our marks were set beforehand. A value's is in brackets, and changes between compositions or stresses have to be within 50% of their size, with 80% going the right way.", "The polar phase's lattice constants, against measured ones of HfO2 with Ce, Y or Zr and of ZrO2: 0.6% off on 16 values (mark 1%). This met our marks.", "The HSE06 gap, against a film of Hf0.5Zr0.5O2: 6% too high on 1 value (mark 10%). This met our marks.", "The tetragonal phase's energy over the monoclinic's at 0 K, against the heats of that change in hot HfO2 and ZrO2: 28% too high on 2 values (mark 30%); the change is 98% off. This missed our marks.", "Whether the dopants with which one lab found a high remanent polarisation (Y, La, Sr, Ba, Nd, Sm and Er) favour polar over monoclinic HfO2, at 6.25%, more than those with a low one (Al, Ga, In, Mg, Co and Ni): 42 of 42 pairs go the right way. This met our marks. The order within either group wasn't tested.", "Which way HfO2's phases move with more Y, Sr, Ba, Mg or Ce, against experiment: 5 of 6 go the right way. This met our marks. The wrong one is Mg's.", "Other dopants weren't checked, nor the effects of vacancies or strain.", "VASP's r²SCAN+rVV10 differs by 6% on 23 energies (of 36 meV per formula unit on average).", "In undoped crystals, on 33 energies (of 47 meV per formula unit on average), the differences from the RPA are 6% for r²SCAN+rVV10, 33% for r²SCAN, 13% for PBEsol, 35% for LDA and 50% for HSE06.", "A doped cell's stress-free phases are searched twice, the second time harder. So a lower form may remain.", "Another quasi-random arrangement of the dopants changed 84 energies between phases by 24% on average, and 28 meV per formula unit at most."], "energy_over_the_polar_phase_meV_per_formula_unit": {"monoclinic (P2₁/c)": {"r²SCAN+rVV10": -43.3, "r²SCAN": -59.2, "PBEsol": -61.1, "LDA": -49.7, "HSE06": -76.6, "methods_agree_on_the_sign": "yes"}, "antipolar orthorhombic (Pbca)": {"r²SCAN+rVV10": -26.8, "r²SCAN": -20.7, "PBEsol": -23.8, "LDA": -27.3, "HSE06": -17.8, "methods_agree_on_the_sign": "yes"}, "best-oriented polar": {"r²SCAN+rVV10": -15.2, "r²SCAN": -14.7, "PBEsol": -14.1, "LDA": -14.3, "HSE06": -15.1, "methods_agree_on_the_sign": "yes"}}, "lowest_of_these": {"r²SCAN+rVV10": "monoclinic", "r²SCAN": "monoclinic", "PBEsol": "monoclinic", "LDA": "monoclinic", "HSE06": "monoclinic"}, "changes": {"from": "ZrO2 with Ba on 3.12% of the cation sites and compensating vacancies on 1.56% of the O sites, as a (001) film at 0% biaxial strain", "the monoclinic (P2₁/c) phase's energy over that of the polar phase in the film's named orientation, in meV per formula unit": {"r²SCAN+rVV10": -26.2, "r²SCAN": -29.8, "PBEsol": -28.5, "LDA": -28.7, "HSE06": -38.3, "methods_agree_on_the_sign": "yes"}, "the antipolar orthorhombic (Pbca) phase's energy over that of the polar phase in the film's named orientation, in meV per formula unit": {"r²SCAN+rVV10": -13.7, "r²SCAN": -10.6, "PBEsol": -13.2, "LDA": -15.1, "HSE06": -9.9, "methods_agree_on_the_sign": "yes"}, "the best-oriented polar phase's energy over that of the polar phase in the film's named orientation, in meV per formula unit": {"r²SCAN+rVV10": -15.2, "r²SCAN": -14.7, "PBEsol": -14.1, "LDA": -14.3, "HSE06": -15.1, "methods_agree_on_the_sign": "yes"}, "the polar phase's gap, in eV": {"r²SCAN+rVV10": -0.15, "r²SCAN": -0.1, "PBEsol": -0.12, "LDA": -0.16, "HSE06": -0.15, "methods_agree_on_the_sign": "yes"}, "the polar phase's last filled and first empty levels, in eV": {"HSE06": [0.01, -0.15]}}, "phases": {"polar orthorhombic (Pca2₁)": {"search": "PET-MAD relaxed 17 starts, of which 17 kept this phase, and r²SCAN+rVV10 refined 1.", "r²SCAN+rVV10": {"a_b_c_A": [5.397, 5.164, 5.052], "angles_deg": [90.1, 90.1, 90.0], "volume_per_cation_site_A3": 35.2, "by_element": {"Ba": {"coordination": 7.0, "bond_A": 2.618, "bader_charge_e": 1.54}, "Zr": {"coordination": 6.4, "bond_A": 2.152, "bader_charge_e": 2.69}, "O": {"coordination": 3.2, "bond_A": 2.153, "bader_charge_e": -1.35}}, "mean_anion_shifts_from_fluorite_A": {"tetragonal_along_a": 0.381, "polar_along_c": 0.261, "antipolar_along_c": 0.263}, "mean_stress_in_the_plane_GPa": 7.3, "rms_shift_from_the_pure_phase_A": 0.13}, "r²SCAN": {"a_b_c_A": [5.414, 5.176, 5.071], "angles_deg": [90.1, 90.0, 90.0]}, "PBEsol": {"a_b_c_A": [5.382, 5.154, 5.038], "angles_deg": [90.1, 90.0, 90.0]}, "LDA": {"a_b_c_A": [5.337, 5.117, 4.991], "angles_deg": [90.1, 90.1, 90.0]}, "gap_eV": {"r²SCAN+rVV10": 4.07, "r²SCAN": 4.12, "PBEsol": 3.58, "LDA": 3.54, "HSE06": 5.14}, "lowest_sites_found": [{"what": "anion vacancy", "bonded_sites": ["Ba", "Zr", "Zr"], "nearest_dopant_A": 2.1}]}, "monoclinic (P2₁/c)": {"search": "PET-MAD relaxed 22 starts, of which 22 kept this phase, and r²SCAN+rVV10 refined 4.", "r²SCAN+rVV10": {"a_b_c_A": [5.397, 5.164, 5.167], "angles_deg": [90.2, 99.4, 90.0], "volume_per_cation_site_A3": 35.51, "by_element": {"Ba": {"coordination": 5.8, "bond_A": 2.541, "bader_charge_e": 1.54}, "Zr": {"coordination": 6.6, "bond_A": 2.137, "bader_charge_e": 2.68}, "O": {"coordination": 3.3, "bond_A": 2.14, "bader_charge_e": -1.34}}, "mean_stress_in_the_plane_GPa": -0.6}, "r²SCAN": {"a_b_c_A": [5.414, 5.176, 5.182], "angles_deg": [90.2, 99.5, 90.0]}, "PBEsol": {"a_b_c_A": [5.382, 5.154, 5.161], "angles_deg": [90.2, 99.7, 90.0]}, "LDA": {"a_b_c_A": [5.337, 5.117, 5.121], "angles_deg": [90.2, 99.8, 90.0]}, "gap_eV": {"r²SCAN+rVV10": 4.17, "r²SCAN": 4.2, "PBEsol": 3.64, "LDA": 3.63, "HSE06": 5.25}, "last_filled_and_first_empty_levels'_shifts_from_the_polar_phase_eV": {"HSE06": [0.04, 0.16]}, "lowest_sites_found": [{"what": "anion vacancy", "bonded_sites": ["Ba", "Zr", "Zr"], "nearest_dopant_A": 2.1}]}, "antipolar orthorhombic (Pbca)": {"search": "PET-MAD relaxed 18 starts, of which 18 kept this phase, and r²SCAN+rVV10 refined 1.", "r²SCAN+rVV10": {"a_b_c_A": [5.397, 5.164, 4.968], "angles_deg": [89.8, 89.8, 90.0], "volume_per_cation_site_A3": 34.61, "by_element": {"Ba": {"coordination": 7.3, "bond_A": 2.649, "bader_charge_e": 1.55}, "Zr": {"coordination": 6.6, "bond_A": 2.155, "bader_charge_e": 2.68}, "O": {"coordination": 3.3, "bond_A": 2.154, "bader_charge_e": -1.34}}, "mean_stress_in_the_plane_GPa": 5.7}, "r²SCAN": {"a_b_c_A": [5.414, 5.176, 4.982], "angles_deg": [89.8, 89.8, 90.0]}, "PBEsol": {"a_b_c_A": [5.382, 5.154, 4.957], "angles_deg": [89.8, 89.8, 90.0]}, "LDA": {"a_b_c_A": [5.337, 5.117, 4.916], "angles_deg": [89.7, 89.8, 90.0]}, "gap_eV": {"r²SCAN+rVV10": 4.19, "r²SCAN": 4.2, "PBEsol": 3.67, "LDA": 3.67, "HSE06": 5.29}, "last_filled_and_first_empty_levels'_shifts_from_the_polar_phase_eV": {"HSE06": [-0.13, 0.02]}, "lowest_sites_found": [{"what": "anion vacancy", "bonded_sites": ["Ba", "Zr", "Zr"], "nearest_dopant_A": 2.0}]}, "tetragonal (P4₂/nmc)": {"search": "PET-MAD relaxed 1 start, of which 0 kept this phase, and r²SCAN+rVV10 refined 1.", "not_found": "In r²SCAN+rVV10 it distorted past our own limits for counting it as that phase. It ended 0.41 Å rms from the pure tetragonal phase, with 7 atoms over 0.7 Å from its sites, and 33% of the way to the antipolar phase. That end lies at -5.4 meV per formula unit from the polar phase."}, "best-oriented polar": {"search": "PET-MAD relaxed 18 starts, of which 18 kept this phase, and r²SCAN+rVV10 refined 2.", "r²SCAN+rVV10": {"a_b_c_A": [5.397, 5.164, 5.01], "angles_deg": [90.1, 90.0, 90.0], "volume_per_cation_site_A3": 34.9, "by_element": {"Ba": {"coordination": 6.8, "bond_A": 2.612, "bader_charge_e": 1.54}, "Zr": {"coordination": 6.5, "bond_A": 2.149, "bader_charge_e": 2.68}, "O": {"coordination": 3.3, "bond_A": 2.149, "bader_charge_e": -1.34}}, "mean_stress_in_the_plane_GPa": 5.0}, "r²SCAN": {"a_b_c_A": [5.414, 5.176, 5.026]}, "PBEsol": {"a_b_c_A": [5.382, 5.154, 4.997]}, "LDA": {"a_b_c_A": [5.337, 5.117, 4.954], "angles_deg": [90.1, 89.9, 90.0]}, "gap_eV": {"r²SCAN+rVV10": 4.21, "r²SCAN": 4.23, "PBEsol": 3.69, "LDA": 3.68, "HSE06": 5.29}, "last_filled_and_first_empty_levels'_shifts_from_the_polar_phase_eV": {"HSE06": [-0.05, 0.1]}}, "non-polar orthorhombic (Pbcn)": {"not_found": "It wasn't found without stress, so it wasn't tried as a film."}}, "r²SCAN+rVV10_structure_of_the_polar_phase": {"cell_A": [[10.794, 0.0, 0.0], [0.0, 10.327, 0.0], [-0.011, -0.022, 10.105]], "fractional_positions": {"Ba": "0.9916 0.9744 0.9858", "Zr": "0.0179 0.0095 0.5015; 0.9873 0.2401 0.2449; 0.9865 0.2473 0.7536; 0.0178 0.5141 0.0041; 0.0183 0.5006 0.4965; 0.9857 0.7401 0.2592; 0.9922 0.7321 0.7287; 0.2324 0.0090 0.2507; 0.2392 0.0104 0.7498; 0.2598 0.2406 0.9978; 0.2655 0.2413 0.4994; 0.2370 0.5088 0.2494; 0.2376 0.5068 0.7520; 0.2724 0.7448 0.0022; 0.2713 0.7466 0.5021; 0.5135 0.0120 0.0012; 0.5177 0.0111 0.4987; 0.4826 0.2442 0.2490; 0.4859 0.2445 0.7498; 0.5111 0.5052 0.0009; 0.5160 0.5071 0.5027; 0.4856 0.7442 0.2526; 0.4888 0.7447 0.7499; 0.7362 0.0140 0.2463; 0.7359 0.0130 0.7454; 0.7608 0.2490 0.0032; 0.7694 0.2437 0.4996; 0.7349 0.5056 0.2553; 0.7379 0.5102 0.7528; 0.7471 0.7382 0.0124; 0.7643 0.7467 0.5026", "O": "0.1402 0.1463 0.1300; 0.1120 0.1420 0.3756; 0.1410 0.1390 0.6209; 0.1227 0.1600 0.8672; 0.0688 0.4105 0.1759; 0.1840 0.4054 0.4251; 0.0715 0.4094 0.6743; 0.1849 0.4165 0.9291; 0.1417 0.6446 0.1251; 0.1122 0.6371 0.3762; 0.1414 0.6421 0.6236; 0.1063 0.6509 0.8748; 0.0777 0.8992 0.2088; 0.1889 0.9125 0.4424; 0.0668 0.9099 0.6911; 0.2062 0.9036 0.9214; 0.3873 0.1096 0.1234; 0.3631 0.1109 0.3747; 0.3919 0.1116 0.6242; 0.3644 0.1107 0.8742; 0.3199 0.3462 0.1761; 0.4337 0.3448 0.4271; 0.3197 0.3458 0.6759; 0.4314 0.3443 0.9246; 0.3908 0.6096 0.1268; 0.3619 0.6120 0.3753; 0.3920 0.6108 0.6255; 0.3622 0.6121 0.8745; 0.3258 0.8462 0.1779; 0.4364 0.8459 0.4270; 0.3253 0.8449 0.6770; 0.4484 0.8418 0.9284; 0.6323 0.1441 0.1228; 0.6135 0.1410 0.3718; 0.6398 0.1456 0.6220; 0.6068 0.1383 0.8729; 0.5693 0.4048 0.1748; 0.6822 0.4060 0.4268; 0.5712 0.4110 0.6799; 0.6825 0.4140 0.9271; 0.6337 0.6383 0.1331; 0.6101 0.6420 0.3810; 0.6430 0.6437 0.6309; 0.6092 0.6411 0.8805; 0.5779 0.9025 0.1703; 0.6858 0.9083 0.4242; 0.5736 0.9088 0.6746; 0.7088 0.9113 0.9258; 0.8727 0.1231 0.1300; 0.8656 0.1062 0.3770; 0.8922 0.1126 0.6248; 0.8474 0.1364 0.8635; 0.8213 0.3528 0.1747; 0.9330 0.3430 0.4214; 0.8195 0.3508 0.6695; 0.9289 0.3627 0.9195; 0.8856 0.6141 0.1225; 0.8585 0.6118 0.3753; 0.8899 0.6035 0.6212; 0.8617 0.6489 0.8725; 0.8283 0.8506 0.1684; 0.9366 0.8372 0.4392; 0.8256 0.8473 0.6796"}}, "run_times": ["one phase's search with PET-MAD, and its r²SCAN+rVV10 relaxations in our DFT code, 5 runs (95 atoms): 400 to 1,063 s each on 4 vCPUs (AMD EPYC).", "one phase's search with PET-MAD, and its r²SCAN+rVV10 relaxations in our DFT code, 5 runs (95 atoms): 561 to 2,059 s each on 8 vCPUs (AMD EPYC).", "tighter r²SCAN+rVV10 relaxations of the phases in our DFT code, 5 runs (95 atoms): 59 to 148 s each on 8 vCPUs (AMD EPYC, Intel Xeon).", "one phase's r²SCAN+rVV10 relaxations in our DFT code as a clamped film, with starts and steps from PET-MAD, 5 runs (95 atoms): 226 to 365 s each on 8 vCPUs (AMD EPYC, Intel Xeon).", "r²SCAN+rVV10 single points in our DFT code, with a search for lower electronic states and Bader charges (95 atoms): 2,336 s on 8 vCPUs (Intel Xeon).", "the phases, bands and saddle relaxed again in r²SCAN, in our DFT code, with steps from PET-MAD (95 atoms): 1,692 s on 8 vCPUs (Intel Xeon).", "tighter r²SCAN relaxations of the phases in our DFT code (95 atoms): 225 s on 8 vCPUs (Intel Xeon).", "r²SCAN single points in our DFT code, with a search for lower electronic states (95 atoms): 887 s on 8 vCPUs (Intel Xeon).", "the phases, bands and saddle relaxed again in PBEsol, in our DFT code, with steps from PET-MAD (95 atoms): 3,280 s on 8 vCPUs (Intel Xeon).", "tighter PBEsol relaxations of the phases in our DFT code (95 atoms): 203 s on 8 vCPUs (Intel Xeon).", "PBEsol single points in our DFT code, with a search for lower electronic states (95 atoms): 162 s on 8 vCPUs (Intel Xeon).", "the phases, bands and saddle relaxed again in LDA, in our DFT code, with steps from PET-MAD (95 atoms): 2,699 s on 8 vCPUs (Intel Xeon).", "tighter LDA relaxations of the phases in our DFT code (95 atoms): 182 s on 8 vCPUs (Intel Xeon).", "LDA single points in our DFT code, with a search for lower electronic states (95 atoms): 278 s on 8 vCPUs (Intel Xeon).", "HSE06 single points in our DFT code, with a search for lower electronic states (95 atoms): 4,765 s on 16 vCPUs (Intel Xeon).", "HSE06 single points in our DFT code, with a search for lower electronic states, 3 runs (95 atoms): 12 to 46 s each on one H100."]}